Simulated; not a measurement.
{"formula": "Sc3Al2", "space_group": "P4_2/mnm", "property": "relaxed structure and formation energy", "method": {"name": "r²SCAN", "program": "dft", "known_error": "On alloys and other crystals with few anions or none in our tests, it missed measured formation enthalpies by 0.05 eV per atom and volumes by 1.5% on average. Its competing phases and elements may have used any of our builds. Put on one zero, their energies agreed within 0.13 meV per atom in nine of ten, but about one magnetic run in fifty ended in another state."}, "notes": ["A learned potential took the relaxation's first steps, and DFT finished it. No distortion of lower symmetry was looked for, except any that an order of spins or orbitals brings, so the crystal may be unstable against one.", "The hull is built from a list of measured and predicted phases of these elements, in the same method. Most of those were relaxed by a learned potential and then loosely by DFT, which in a few left the potential's cell as it was.", "In our tests the cohesive energies of 22 transition metals missed by 0.4 eV per atom on average, and a compound carries its elements' errors in proportion.", "The states at the Fermi level are averaged over about 0.1 eV.", "A label such as Sc1 counts that element's sites, in the structure's order.", "The formation energy is relative to hcp Sc (ferromagnetic in r²SCAN, unlike the real metal; the moments lower that metal by about 40 meV per Sc atom) and fcc Al."], "caution": "Some of these results are doubtful; see the notes after them.", "structure": {"cell": {"a": 7.726, "c": 7.105}, "sites": [["Sc", "4d", 0, 0.5, 0.25], ["Sc", "4f", 0.1508, 0.1508, 0], ["Sc", "4g", 0.299, 0.701, 0], ["Al", "8j", 0.3777, 0.3777, 0.2029]], "relaxed_in": "r²SCAN", "before_relaxation": {"source": "a calculated one from the Alexandria database", "space_group": "P4_2/mnm", "cell": {"a": 7.728, "c": 7.097}, "sites": [["Sc", "4d", 0, 0.5, 0.25], ["Sc", "4f", 0.1526, 0.1526, 0], ["Sc", "4g", 0.3012, 0.6988, 0], ["Al", "8j", 0.3769, 0.3769, 0.205]]}}, "values": {"formation_energy_eV_per_atom": -0.385, "energy_above_hull_meV_per_atom": 32, "cohesive_energy_eV_per_atom": 4.24, "band_gap_eV": 0.0, "states_at_fermi_level_per_eV_per_atom": 0.7, "unenhanced_sommerfeld_coefficient_mJ_per_K2_per_mol_of_atoms": 1.65, "density_g_per_cm3": 2.96, "volume_Å3_per_atom": 21.2, "magnetic_order": "antiferromagnetic", "kind_of_order_is_decided_in_this_method": true, "net_moment_μB_per_formula_unit": 0.0, "dimensions_of_bonding": 3, "is_polar": false, "nearest_neighbours_Å": {"Al–Al": 2.67, "Sc–Al": 2.86}, "neighbours": {"Sc1": "4 Al at 3.09 Å and 10 Sc (4 at 3.30, 4 at 3.43 and 2 at 3.55 Å)", "Sc2": "6 Al (2 at 2.87 and 4 at 2.99 Å) and 9 Sc at 3.30 to 3.66 Å", "Sc3": "6 Al (2 at 2.86 and 4 at 2.95 Å) and 8 Sc (4 at 3.30, 2 at 3.59 and 2 at 3.66 Å)", "Al": "2 Al at 2.67 and 2.88 Å and 8 Sc at 2.86 to 3.09 Å"}, "lowest_mixture_of_other_formulas": [{"formula": "Sc2Al", "space_group": "P6_3/mmc", "share_of_atoms": 0.6, "formation_energy_eV_per_atom": -0.376, "structure_is_from": "the Materials Project"}, {"formula": "ScAl", "space_group": "Pbam", "share_of_atoms": 0.4, "formation_energy_eV_per_atom": -0.479, "structure_is_from": "OQMD"}], "energy_above_that_mixture_meV_per_atom": 32}, "notes_on_the_results": {"notes": ["Learned potentials relaxed some other structures of this formula and put them higher, and DFT didn't calculate them, so one may still be lower. The nearest is in space group I4/mcm, and is estimated to lie about 10 meV per atom higher.", "The relaxed crystal is itself among the listed phases, one built by analogy with a form of Lu₃Al₂.", "DFT often gives a metal weak moments that the real one lacks, so this one's may not be real."]}, "run_times": {"relaxation_and_ground_state": ["The learned potential PET-MAD, first guess at the structure, which DFT may not use (20 atoms): 10 s on 4 vCPUs (Intel Xeon).", "r²SCAN single point, 2 runs (20 atoms): 15 s (108 k-points, light settings) and 29 s (36 k-points, spin-polarised) on 4 vCPUs (AMD EPYC).", "r²SCAN single point, 35 runs (spin-polarised): from 14 s (20 atoms, 108 k-points, light settings) to 2.6 min (40 atoms, 75 k-points, light settings) on 16 vCPUs, summing to 24 min.", "r²SCAN relaxation, 4 runs (spin-polarised): from 26 s (20 atoms, 96 k-points, 4 steps) to 2.1 min (40 atoms, 54 k-points, 4 steps) on 16 vCPUs (AMD EPYC), summing to 5.9 min.", "r²SCAN single point (20 atoms, 108 k-points, spin-polarised, light settings): 79 s on 16 vCPUs (AMD EPYC).", "r²SCAN single point with band energies (40 atoms, 128 k-points, bands at 84 k-points, spin-polarised): 3.5 min on 16 vCPUs (AMD EPYC).", "Together these used 9.4 vCPU-hours."]}}